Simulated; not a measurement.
{"formula": "Ni3RhPd", "space_group": "P-1", "property": "orbital make-up of the electronic states", "method": {"name": "r²SCAN, with Löwdin's projections of the states", "program": "our DFT code", "known_error": "In our tests on 61 crystals, our DFT code and VASP agreed within 0.05 eV on a centre and 1 point on a share nine times in ten, but another choice of orbitals often changes a share by 10 to 60% of itself, and typically moves a centre by 0.1 eV, or by 0.3 for an early metal's d and 0.7 for a metal's p."}, "notes": ["Our DFT code projects the states on free atoms' orbitals, made orthogonal by Löwdin's method, and our own script averages over energy, so counts and shares are approximate.", "A shell's centre is the mean energy of the middle 80% of its filled states, over all its element's atoms, and its marks are the means around their 10% and 90% points. Its count includes its share of the bonds, so a formally empty shell has one too.", "Energies are from the Fermi level, and states are counted down to −12 eV. A shell may have gaps between its marks, so its centre is a mean and needn't be a level. Weight in a distant band can pull a mark far out, and the centre too.", "Densities of states are of both spins, and are converged to about 5%, except beside narrow peaks and in dips. Those at the Fermi level are averaged over about 0.1 eV, so beside a steep edge they take in its tail.", "The rest of the states lies in shells that aren't named, such as most elements' outer s, or in no orbital, as between the atoms. Most metals' empty p shells aren't projected on, so their neighbours' counts and shares take in part of that weight.", "The remaining notes are on the crystal's structure and ground state.", "r²SCAN can give a metal moments that are too large, or that the real one lacks, and can choose the wrong order."], "caution": "The crystal's structure or ground state is in some doubt; see the notes after the results.", "values": {"filled_shells": {"Ni 3d": {"electrons_per_atom": 8.7, "centre_eV": -2.17, "lower_mark_eV": -4.2, "upper_mark_eV": -0.7}, "Rh 4d": {"electrons_per_atom": 8.3, "centre_eV": -3.0, "lower_mark_eV": -5.3, "upper_mark_eV": -0.6}, "Pd 4d": {"electrons_per_atom": 9.3, "centre_eV": -3.55, "lower_mark_eV": -5.4, "upper_mark_eV": -1.1}}, "states_at_the_fermi_level_per_eV_per_atom": 1.05, "mean_states_per_eV_per_atom_in_ranges_from_the_fermi_level": {"−1.5 to 0 eV": 1.71, "−0.3 to 0 eV": 0.99, "0 to 0.3 eV": 1.06, "0 to 1.5 eV": 0.71}, "shares_at_the_fermi_level_percent": {"Ni 3d": 67, "Rh 4d": 15, "Pd 4d": 11, "the rest": 7}, "states_at_the_fermi_level_per_eV_per_atom_of_its_element": {"Ni 3d": 1.18, "Rh 4d": 0.78, "Pd 4d": 0.55}}, "structure": {"cell": {"a": 4.471, "b": 4.471, "c": 6.821, "alpha": 72.06, "beta": 71.49, "gamma": 80.85}, "sites": [["Ni", "2i", 0.0464, 0.254, 0.1487], ["Ni", "2i", 0.1401, 0.7578, 0.448], ["Ni", "2i", 0.2408, 0.2501, 0.7543], ["Rh", "2i", 0.338, 0.7584, 0.0534], ["Pd", "2i", 0.4479, 0.2587, 0.3551]], "relaxed_in": "r²SCAN", "starting_structure": "a calculated one from the Alexandria database"}, "ground_state": {"method": "r²SCAN", "program": "our DFT code", "energy_above_hull_meV_per_atom": 43, "magnetic_order": "ferromagnetic"}, "notes_on_the_results": {"notes": ["Within 1.5 eV of the Fermi level the density of states, per eV and atom and averaged over about 0.1 eV, is highest (2.43) at −1.40 eV. Within 1.5 eV of the Fermi level it is lowest (0.28) at the upper end of that range.", "The remaining notes are on the crystal's structure and ground state.", "The ground state leaves out spin–orbit coupling, which is strong on Rh, and can change or remove the moments, and with them the order and any gap."]}, "run_times": {"this_property": ["Our DFT code, r²SCAN single point with density of states (10 atoms, 486 k-points, 2,816-point k-mesh for the density of states, spin-polarised): 3.5 min on 16 vCPUs (AMD EPYC)."]}}